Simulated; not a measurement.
{"material": "amorphous SiO₂/largely crystalline HfO₂ with an oxide layer of 75% Sc and 25% Mg", "family": "dipole layers between amorphous silica and largely crystalline hafnia", "design": {"dopant": "Mg", "codopant": "Sc", "share": 75}, "added_cations_1e14_per_cm2": {"Mg": 1.81, "Sc": 5.44}, "method": "Learned potentials made this structure. NEP89 quenched the two films, and PET-MAD relaxed them, and then, with every mass set to 25 u, melted the middle of the stack at 5000 K, held it at 3200 K for 4.5 ps, cooled it to 1400 K in 9 ps and then to 100 K, and relaxed it. r²SCAN at 500 eV (PAW, Γ point, dipole correction) then relaxed it for up to 12 steps, towards 0.12 eV/Å. Atoms tagged 0 stayed where the potentials put them, and those tagged 2 moved as one body. The undoped stacks' and crystalline oxides' values were calculated beforehand in the DFT code, with the same PAW files. A threshold shift is the vacuum step of a blank, which is the same stack with a layer of HfO₂, less this stack's.", "check_against_measurements": "This method missed its check: for six elements, differences between mean shifts were 0.32 V off, where 0.25 was allowed and predicting no change gives 0.44. That supports a large change's direction, and not its size. The other quantities are unchecked. Measured with Sc alone, in other stacks: −0.05 V for a whole film of its oxide, with fixed charge taken out (Adachi et al., ECS Transactions 11(4), 157, 2007).", "limits": "There is no silicon channel, gate metal or fixed charge, and the layer was put at the interface by hand. The potentials have no explicit long-range electrostatics. PET-MAD's energies favour large dipoles more than r²SCAN's do, so it probably exaggerates differences between layers. The slab's free faces can set its gap. The melt's height is fixed by an assumed volume for each oxide, which the added thickness mostly repeats.", "note": "This is one small glass. Its step scatters from glass to glass by 0.6 to 1.2 V, depending on the layer, so only the mean of many is a prediction. A state's shares are as the DFT code divides it among the atoms, and another division would give other shares.", "zero_of_the_shifts": "The blank only adds HfO₂ to HfO₂, which should shift nothing, yet its vacuum step lies 0.26 ± 0.05 V from that of the stack with no layer, for an unknown cause. So the zero of these shifts is unsure by about that much, and those from the blank were mostly more negative than the measured ones. This layer's mean shift is negative from the blank and positive from the stack with no layer, so the calculation doesn't show which way it moves a threshold.", "threshold_shift_of_all_cells_V": {"mean": -0.183, "standard_error": 0.07, "cells": 128, "mean_from_the_stack_with_no_layer": 0.082}, "r2SCAN": {"vacuum_step_hafnia_less_silica_eV": -1.079, "slab_gap_eV": 4.133, "highest_filled_state_shares": {"O": 0.92, "Si": 0.0, "Hf": 0.05, "Sc": 0.01, "Mg": 0.01}, "lowest_empty_state_shares": {"O": 0.3, "Si": 0.0, "Hf": 0.25, "Sc": 0.44, "Mg": 0.0}, "threshold_shift_V": -0.26, "largest_force_left_eV_per_angstrom": 0.061, "dopants": {"Mg": {"effective_coordination_number": 4.27, "oxygen_bond_angstrom": 1.994, "share_of_its_oxygens_on_Si": 0.89, "share_of_its_oxygens_on_Hf": 0.22}, "Sc": {"effective_coordination_number": 4.6, "oxygen_bond_angstrom": 2.06, "share_of_its_oxygens_on_Si": 0.48, "share_of_its_oxygens_on_Hf": 0.56}}, "Si_O_Si_bridges": 40, "oxygens_on_one_Si": 16, "O_O_bonds": 0}, "structure_from_the_learned_potentials": {"cell_angstrom": [10.5, 10.5, 29.0], "elements": "O Si O O O O Si O O O Si O O O Si O O Si O Si O Si O O O Si O Si Si O Si Si O O O O Si O O O O O Si O O O O O Si Si Si Si O O O O O O O O Si O O Si Si Si O O Si O Si O Hf O O O Hf Hf Hf O O O Hf Hf O O O Hf Hf O O Hf O O O O Hf O O Hf Hf Hf O O O O O O Hf O Hf O O O O O Hf O Hf Hf O Hf O Hf O O O O O O Hf O Hf O O O O O Hf Hf O O O O O O Sc O Sc Sc O O Sc O O O O O Mg Sc Sc Mg O", "tags": "1010111101100101101110101000101111011100001000010010101001000001011011002222222111221221121211111221122211222111212121212121212122112212121112111111111111111111111", "positions_angstrom": [[5.45, 1.595, 10.471], [9.276, 6.598, 9.008], [1.497, 10.178, 10.704], [2.996, 5.014, 5.29], [7.606, 1.013, 11.533], [7.798, 9.382, 13.096], [10.209, 5.952, 11.751], [9.814, 10.476, 11.961], [1.563, 6.036, 7.022], [9.101, 6.431, 10.614], [0.75, 0.631, 11.799], [9.256, 2.443, 7.575], [2.486, 1.594, 9.015], [6.283, 9.578, 10.13], [8.118, 1.306, 7.464], [8.678, 1.244, 14.065], [3.782, 5.876, 11.978], [5.619, 5.34, 8.562], [1.23, 0.766, 13.39], [2.808, 0.42, 10.093], [5.196, 1.094, 13.232], [3.418, 9.474, 7.545], [3.324, 6.895, 9.675], [8.483, 7.932, 8.489], [3.098, 10.049, 14.742], [4.455, 5.193, 5.993], [5.246, 6.572, 5.631], [1.819, 4.564, 6.358], [1.511, 9.987, 14.524], [4.248, 5.209, 7.651], [9.548, 4.198, 16.344], [0.926, 3.547, 10.448], [9.476, 4.114, 18.011], [10.387, 4.389, 11.341], [0.328, 7.123, 8.954], [6.261, 5.4, 12.91], [8.43, 0.324, 12.723], [2.357, 4.334, 10.466], [0.644, 3.569, 8.862], [4.739, 2.2, 7.708], [10.146, 8.079, 6.58], [4.772, 8.794, 6.969], [7.213, 8.766, 14.468], [6.522, 4.073, 8.042], [7.016, 1.912, 6.43], [3.622, 9.763, 9.147], [6.17, 6.789, 8.089], [0.566, 0.007, 15.737], [5.922, 2.996, 6.951], [5.887, 7.631, 6.716], [6.713, 0.618, 10.223], [8.675, 8.676, 7.064], [9.808, 6.21, 13.24], [8.685, 10.321, 7.112], [0.785, 2.11, 11.16], [0.257, 4.085, 6.255], [2.465, 3.141, 6.879], [3.834, 8.738, 11.903], [2.119, 8.528, 7.398], [7.323, 1.287, 8.879], [10.026, 3.853, 7.708], [3.101, 0.407, 6.812], [5.366, 3.873, 5.691], [5.171, 4.962, 11.825], [0.922, 7.451, 7.46], [4.716, 1.832, 11.886], [4.7, 3.438, 12.075], [9.201, 5.213, 8.109], [2.666, 5.906, 10.722], [5.58, 5.289, 10.212], [3.167, 1.871, 7.56], [7.318, 8.254, 6.226], [9.696, 2.463, 22.18], [8.341, 9.467, 23.64], [3.09, 5.963, 23.65], [8.341, 5.962, 23.642], [9.709, 5.962, 22.173], [7.039, 4.21, 23.279], [9.708, 9.464, 22.171], [9.411, 9.584, 19.993], [4.735, 9.39, 16.615], [9.048, 7.923, 18.018], [1.794, 7.712, 23.28], [7.046, 7.713, 23.271], [6.267, 7.776, 18.281], [8.282, 0.727, 21.69], [5.891, 2.465, 23.708], [8.113, 4.216, 19.565], [7.922, 7.749, 19.621], [3.032, 4.205, 21.699], [7.115, 10.075, 15.473], [1.786, 0.715, 23.287], [5.722, 1.805, 16.034], [1.022, 8.627, 13.811], [4.218, 2.499, 20.084], [3.091, 6.882, 14.64], [4.411, 7.524, 15.831], [0.638, 2.463, 23.71], [5.561, 4.21, 21.895], [5.012, 0.178, 15.001], [2.954, 4.245, 19.6], [4.456, 5.963, 22.178], [0.313, 4.21, 21.897], [5.901, 5.968, 23.7], [10.465, 2.854, 16.153], [6.925, 2.467, 19.802], [3.045, 7.715, 21.696], [5.56, 0.717, 21.895], [4.444, 2.464, 22.187], [9.477, 2.37, 19.995], [0.003, 9.44, 17.718], [4.231, 5.929, 20.049], [5.902, 9.461, 23.701], [6.92, 5.879, 19.754], [5.571, 7.714, 21.884], [6.838, 9.551, 19.974], [7.039, 0.716, 23.279], [1.73, 2.701, 19.348], [4.456, 9.465, 22.179], [5.407, 9.626, 18.478], [3.082, 2.466, 23.668], [8.108, 0.673, 19.597], [8.283, 4.204, 21.691], [5.508, 2.478, 18.311], [0.649, 5.966, 23.704], [0.584, 7.977, 16.552], [3.09, 9.466, 23.652], [4.198, 4.132, 18.042], [0.312, 0.717, 21.896], [3.031, 0.727, 21.701], [2.816, 7.489, 19.506], [9.424, 6.014, 19.975], [1.788, 4.21, 23.286], [8.333, 2.465, 23.659], [6.743, 4.131, 17.954], [0.323, 7.714, 21.887], [4.134, 0.887, 18.177], [8.296, 7.715, 21.686], [2.789, 0.91, 19.583], [5.54, 5.811, 18.236], [1.13, 8.267, 18.997], [0.648, 9.46, 23.703], [1.219, 0.416, 18.488], [3.868, 9.399, 19.878], [9.164, 0.773, 17.698], [8.046, 7.469, 14.92], [7.681, 1.341, 16.103], [5.6, 8.514, 14.352], [0.072, 6.511, 18.066], [4.749, 8.296, 10.366], [5.754, 6.046, 16.09], [10.238, 5.624, 16.155], [2.609, 7.658, 12.952], [3.795, 7.132, 17.766], [1.718, 5.729, 19.126], [6.697, 0.692, 18.032], [3.295, 1.146, 11.457], [8.17, 4.022, 15.51], [10.473, 1.607, 14.722], [7.178, 5.607, 14.67], [0.093, 2.2, 18.267], [10.256, 7.214, 14.888], [1.33, 6.54, 11.531]]}, "structure_after_r2SCAN": {"cell_angstrom": [10.5, 10.5, 29.0], "elements": "O Si O O O O Si O O O Si O O O Si O O Si O Si O Si O O O Si O Si Si O Si Si O O O O Si O O O O O Si O O O O O Si Si Si Si O O O O O O O O Si O O Si Si Si O O Si O Si O Hf O O O Hf Hf Hf O O O Hf Hf O O O Hf Hf O O Hf O O O O Hf O O Hf Hf Hf O O O O O O Hf O Hf O O O O O Hf O Hf Hf O Hf O Hf O O O O O O Hf O Hf O O O O O Hf Hf O O O O O O Sc O Sc Sc O O Sc O O O O O Mg Sc Sc Mg O", "tags": "1010111101100101101110101000101111011100001000010010101001000001011011002222222111221221121211111221122211222111212121212121212122112212121112111111111111111111111", "positions_angstrom": [[5.38, 1.622, 10.392], [9.276, 6.598, 9.008], [1.471, 10.195, 10.664], [2.996, 5.014, 5.29], [7.527, 1.12, 11.498], [7.777, 9.451, 12.987], [10.184, 5.991, 11.72], [9.751, 10.555, 11.83], [1.563, 6.036, 7.022], [9.063, 6.455, 10.601], [0.703, 0.674, 11.715], [9.256, 2.443, 7.575], [2.486, 1.594, 9.015], [6.262, 9.607, 10.116], [8.118, 1.306, 7.464], [8.654, 1.318, 13.968], [3.768, 5.958, 11.926], [5.619, 5.34, 8.562], [1.169, 0.847, 13.295], [2.809, 0.417, 10.09], [5.198, 1.15, 13.138], [3.418, 9.474, 7.545], [3.297, 6.937, 9.624], [8.483, 7.932, 8.489], [3.017, 10.127, 14.623], [4.455, 5.193, 5.993], [5.246, 6.572, 5.631], [1.819, 4.564, 6.358], [1.427, 10.08, 14.425], [4.248, 5.209, 7.651], [9.553, 4.303, 16.167], [0.924, 3.596, 10.438], [9.415, 4.187, 17.813], [10.377, 4.43, 11.325], [0.328, 7.123, 8.954], [6.237, 5.473, 12.846], [8.394, 0.402, 12.633], [2.349, 4.388, 10.446], [0.644, 3.569, 8.862], [4.739, 2.2, 7.708], [10.146, 8.079, 6.58], [4.772, 8.794, 6.969], [7.136, 8.862, 14.34], [6.522, 4.073, 8.042], [7.016, 1.912, 6.43], [3.622, 9.763, 9.147], [6.17, 6.789, 8.089], [0.49, 0.139, 15.618], [5.922, 2.996, 6.951], [5.887, 7.631, 6.716], [6.661, 0.651, 10.201], [8.675, 8.676, 7.064], [9.75, 6.254, 13.197], [8.685, 10.321, 7.112], [0.771, 2.157, 11.109], [0.257, 4.085, 6.255], [2.465, 3.141, 6.879], [3.784, 8.837, 11.814], [2.119, 8.528, 7.398], [7.323, 1.287, 8.879], [10.026, 3.853, 7.708], [3.101, 0.407, 6.812], [5.366, 3.873, 5.691], [5.132, 5.015, 11.792], [0.922, 7.451, 7.46], [4.677, 1.89, 11.817], [4.652, 3.494, 12.027], [9.201, 5.213, 8.109], [2.641, 5.962, 10.682], [5.565, 5.314, 10.194], [3.167, 1.871, 7.56], [7.318, 8.254, 6.226], [9.621, 2.591, 21.96], [8.266, 9.595, 23.421], [3.015, 6.091, 23.43], [8.266, 6.09, 23.422], [9.634, 6.09, 21.953], [6.964, 4.338, 23.06], [9.634, 9.592, 21.952], [9.35, 9.721, 19.761], [4.67, 9.459, 16.453], [8.973, 8.06, 17.809], [1.719, 7.84, 23.06], [6.971, 7.841, 23.052], [6.206, 7.9, 18.086], [8.207, 0.855, 21.47], [5.816, 2.593, 23.488], [8.048, 4.334, 19.35], [7.848, 7.87, 19.406], [2.958, 4.333, 21.479], [7.023, 10.182, 15.327], [1.711, 0.843, 23.068], [5.658, 1.943, 15.87], [0.92, 8.743, 13.682], [4.156, 2.624, 19.862], [2.977, 6.98, 14.515], [4.355, 7.599, 15.655], [0.563, 2.591, 23.49], [5.486, 4.339, 21.676], [4.927, 0.283, 14.906], [2.892, 4.373, 19.383], [4.381, 6.091, 21.958], [0.238, 4.338, 21.677], [5.826, 6.096, 23.48], [10.562, 3.031, 15.98], [6.854, 2.592, 19.585], [2.97, 7.843, 21.476], [5.485, 0.845, 21.676], [4.369, 2.592, 21.967], [9.414, 2.493, 19.79], [-0.071, 9.576, 17.554], [4.172, 6.053, 19.841], [5.827, 9.59, 23.482], [6.857, 5.998, 19.558], [5.496, 7.843, 21.664], [6.772, 9.678, 19.785], [6.964, 0.844, 23.059], [1.688, 2.832, 19.103], [4.381, 9.593, 21.96], [5.354, 9.754, 18.294], [3.007, 2.594, 23.448], [8.042, 0.807, 19.388], [8.208, 4.332, 21.471], [5.438, 2.611, 18.089], [0.574, 6.095, 23.484], [0.544, 8.12, 16.394], [3.015, 9.594, 23.432], [4.134, 4.265, 17.828], [0.237, 0.845, 21.677], [2.956, 0.855, 21.481], [2.753, 7.615, 19.306], [9.356, 6.146, 19.747], [1.713, 4.338, 23.066], [8.258, 2.593, 23.439], [6.689, 4.257, 17.744], [0.248, 7.842, 21.667], [4.06, 1.01, 17.942], [8.221, 7.843, 21.466], [2.738, 1.037, 19.364], [5.48, 5.93, 18.049], [1.062, 8.383, 18.82], [0.573, 9.588, 23.483], [1.14, 0.542, 18.33], [3.801, 9.532, 19.67], [9.092, 0.922, 17.477], [7.976, 7.58, 14.818], [7.62, 1.458, 15.929], [5.534, 8.597, 14.188], [0.023, 6.661, 17.898], [4.75, 8.299, 10.347], [5.713, 6.142, 15.911], [10.152, 5.768, 16.006], [2.522, 7.789, 12.847], [3.732, 7.234, 17.578], [1.659, 5.861, 18.94], [6.631, 0.81, 17.838], [3.256, 1.184, 11.445], [8.183, 4.043, 15.338], [10.447, 1.752, 14.59], [7.198, 5.686, 14.567], [0.049, 2.324, 18.068], [10.203, 7.35, 14.76], [1.293, 6.589, 11.485]]}, "run_times": ["melt and quench of 2 cells with the learned potential PET-MAD, 64 runs (163 atoms): 2,967 to 6,470 s each on 4 vCPUs (AMD EPYC, Intel Xeon).", "r²SCAN relaxation, 128 runs (163 atoms): 99 to 826 s each on 16 vCPUs (AMD EPYC, Intel Xeon).", "HSE06 single point, 4 runs (163 atoms): 669 to 952 s each on 16 vCPUs (Intel Xeon)."]}